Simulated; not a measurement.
{"formula": "CaPt4P6", "space_group": "C2/c", "property": "refractive index and optical absorption", "method": {"name": "r²SCAN by independent particles, moved to HSE06's gap, without excitons, local fields, phonons or spin–orbit coupling", "program": "dft", "known_error": "In our tests on 54 crystals with direct gaps over 1.2 eV, it missed the refractive index measured below the gap by 3% on average, while Abbe numbers were about a quarter too high, and absorption near the edge was often only half the measured."}, "notes": ["If p, d or f levels of Pt form a band edge, spin–orbit coupling mixes them, which can brighten a weak or forbidden transition, though not one that parity forbids, and can shrink the spread between polarisations.", "The onsets share the error of HSE06's gap. In our tests on nine compounds of Pd, Pt or Ir without moments, none an oxide, fluoride or chloride, HSE06 missed the measured gap by 0.3 eV on average, either way.", "Coordinates of k are in the reciprocal axes of the conventional cell."], "caution": "Some of these results are doubtful; see the notes after them.", "structure": {"cell": {"a": 8.194, "b": 7.996, "c": 11.469, "beta": 90.79}, "sites": [["Ca", "4e", 0, 0.0905, 0.25], ["Pt", "4a", 0, 0, 0], ["Pt", "4b", 0, 0.5, 0], ["Pt", "8f", 0.218, 0.2113, 0.7502], ["P", "8f", 0.1103, 0.4816, 0.6948], ["P", "8f", 0.1374, 0.2465, 0.9483], ["P", "8f", 0.2482, 0.3638, 0.4461]], "relaxed_in": "r²SCAN", "starting_structure": "a guess, made by putting other elements into another crystal's structure, and relaxing or resizing it with learned potentials"}, "values": {"refractive_index_at_long_wavelengths": 4.03, "electronic_permittivity": 16.3, "refractive_index_at_589_nm": 4.53, "refractive_index_at_589_nm_by_polarisation": {"nearly perpendicular to the ab plane": 4.49, "at 6° from a": 4.49, "along b": 4.62}, "birefringence_at_long_wavelengths": 0.208, "birefringence_at_589_nm": 0.128, "abbe_number": null, "onset_of_direct_absorption_at_1_per_μm_eV": 0.98, "onset_above_band_gap_eV": 0.33, "onset_of_direct_absorption_at_10_per_μm_eV": 1.67, "direct_absorption_at_589_nm_per_μm": 21, "efficiency_of_an_ideal_solar_cell_0.5_μm_thick_by_direct_absorption_percent": 16.5}, "ground_state": {"method": "r²SCAN", "program": "dft", "energy_above_hull_meV_per_atom": 0, "magnetic_order": "none"}, "notes_on_the_results": {"notes": ["Every transition is moved up by 0.22 eV, which makes the least direct gap 0.86 eV, as in HSE06. The band gap in HSE06 is 0.65 eV, and without phonons nothing is absorbed between the two.", "The transition across r²SCAN's least direct gap, at a point near k = (0.62, 0, −0.06), is weak: its Kane energy 2|p|²/m is 0.40 eV, as a mean over polarisations. The first transition at that point whose mean Kane energy is 1 eV or more lies 1.10 eV higher.", "Some polarisation reaches 1 per μm at 0.86 eV, and at 1.11 eV all of them do, a spread of 0.25 eV. The first polarisation lies at 39° from a and the last along b, 90° apart.", "Up to 8 eV, the mean ε₂, smoothed by 0.1 eV, has a peak of 21 at 3.2 eV.", "Light of 589 nm lies above the direct gap, so the index there is the real part of a complex one, which we haven't tested and which can change fast with the wavelength. The mean index rises by 0.2170 from 656 to 486 nm, for an Abbe number of 16.2, which doesn't count, since the crystal absorbs at or near those wavelengths.", "Sunlight (AM1.5G) offers 61.1 mA/cm² above the band gap of 0.65 eV, of which a film 500 nm thick on a mirror, with no reflection at its front, absorbs 48.5 by direct transitions. With only the radiative loss of a perfect absorber with that gap, a film's efficiency would be 16.5%.", "Spin–orbit coupling, which is left out, widens the band gap by 0.07 eV, but hardly changes the least direct one.", "The remaining notes are on the crystal's structure and ground state.", "In r²SCAN, a gap as narrow as this crystal's is often half the real one, or less."]}, "run_times": {"this_property": ["HSE06 single point with band energies (22 atoms, 48 k-points, bands at 8 k-points): 46 s on 16 vCPUs (AMD EPYC).", "r²SCAN single point with independent-particle optics (22 atoms, 96 k-points, 48-point k-mesh for the optics, 238 bands, k·p interpolation between the k-points): 55 s on 16 vCPUs (AMD EPYC).", "r²SCAN single point with independent-particle optics (22 atoms, 96 k-points, 1 k-point for the optics, 80 empty bands): 21 s on 16 vCPUs (AMD EPYC).", "Together these used 33 vCPU-minutes."]}}